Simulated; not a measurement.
{"formula": "K2PdH6", "space_group": "Fm-3m", "property": "refractive index and optical absorption", "method": {"name": "r²SCAN by independent particles, moved to HSE06's gap, without excitons, local fields, phonons or spin–orbit coupling", "program": "dft", "known_error": "In our tests on 54 crystals with direct gaps over 1.2 eV, it missed the refractive index measured below the gap by 3% on average, while Abbe numbers were about a quarter too high, and absorption near the edge was often only half the measured."}, "notes": ["The onsets share the error of HSE06's gap. In our tests on nine compounds of Pd, Pt or Ir without moments, none an oxide, fluoride or chloride, HSE06 missed the measured gap by 0.3 eV on average, either way.", "The remaining notes are on the crystal's structure and ground state.", "The gap in r²SCAN is typically 20 to 30% too narrow, by our tests."], "caution": "Some of these results are doubtful; see the notes after them.", "values": {"refractive_index_at_long_wavelengths": 1.77, "electronic_permittivity": 3.12, "refractive_index_at_589_nm": 1.82, "abbe_number": 19, "onset_of_direct_absorption_at_1_per_μm_eV": 4.54, "onset_above_band_gap_eV": 0.14, "onset_of_direct_absorption_at_10_per_μm_eV": 4.68, "direct_absorption_at_589_nm_per_μm": 0, "efficiency_of_an_ideal_solar_cell_0.5_μm_thick_by_direct_absorption_percent": 0.0}, "structure": {"cell": {"a": 8.133}, "sites": [["K", "8c", 0.25, 0.25, 0.25], ["Pd", "4a", 0, 0, 0], ["H", "24e", 0.2002, 0, 0]], "relaxed_in": "r²SCAN", "starting_structure": "a calculated one from the Alexandria database"}, "ground_state": {"method": "r²SCAN", "program": "dft", "energy_above_hull_meV_per_atom": 0, "magnetic_order": "none"}, "notes_on_the_results": {"notes": ["Every transition is moved up by 0.67 eV, which makes the least direct gap 4.54 eV, as in HSE06. The band gap in HSE06 is 4.40 eV, and without phonons nothing is absorbed between the two.", "The transition across r²SCAN's least direct gap, at X, is allowed: its Kane energy 2|p|²/m is 2.67 eV, as a mean over polarisations. That is summed over the 2 transitions within about 0.03 eV of the lowest.", "Up to 12 eV, the mean ε₂, smoothed by 0.1 eV, has peaks of 6.0 at 5.4 eV, 5.3 at 6.0 eV, 3.5 at 8.4 eV and 2.0 at 10.6 eV.", "Spin–orbit coupling, which is left out, narrows the band gap by 0.05 eV, and may move the onsets by as much."]}, "run_times": {"this_property": ["HSE06 single point with band energies (9 atoms, 4×4×4 k-mesh, bands at 1 k-point): 3 s on 16 vCPUs (AMD EPYC).", "r²SCAN single point with independent-particle optics (9 atoms, 5×5×5 k-mesh, 55 bands, k·p interpolation between the k-points): 11 s on 4 vCPUs (Intel Xeon).", "r²SCAN single point with independent-particle optics (9 atoms, 5×5×5 k-mesh, 1 k-point for the optics, 22 empty bands): 4 s on 4 vCPUs (Intel Xeon).", "Together these used 1.8 vCPU-minutes."]}}